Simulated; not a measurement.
{"formula": "Ca5Pd2In", "space_group": "I4/mcm", "property": "surface energy and work function", "of": {"face": "(0 0 1)", "terminations": ["In, with 2 Ca at 1.64 Å beneath it as cut", "2 Ca, with CaPd2 at 1.97 Å beneath it as cut"]}, "method": {"name": "r²SCAN on a slab", "program": "dft", "known_error": "In our r²SCAN tests, work functions were 0.2 eV too low on average and up to 0.7 (37 faces of 16 crystals), and five elements' mean surface energies within 21% of measurement; compounds' are untested."}, "notes": ["The surface stress is rough: in our test on one face of a metal, it went from 0.8 to 1.9 N/m with the mesh and the thickness.", "The cut breaks 16.0 Ca–In (3.37 to 3.62 Å) and 6.4 Ca–Ca (3.75 Å) bonds per nm², for the two new faces together.", "The slab's two sides differ, so its energy and stress are their means, and any pair of numbers is in the order of the terminations.", "The slab is bare and stoichiometric. A learned potential (PET-OMat) chose its cut and starting positions, from which r²SCAN relaxed it, with its middle held. A reconstruction may have been missed, and no other thickness was tried."], "values": {"mean_surface_energy_J_per_m2": 0.79, "work_function_eV": [4.14, 2.87], "mean_tensile_surface_stress_averaged_over_directions_N_per_m": -0.1, "outer_atoms_move_out_from_slab_middle_A": [{"In": -0.26}, {"Ca": -0.06}]}, "structure": {"cell": {"a": 7.904, "c": 14.469}, "sites": [["Ca", "4c", 0, 0, 0], ["Ca", "16l", 0.1694, 0.6694, 0.1363], ["Pd", "8h", 0.3762, 0.8762, 0], ["In", "4a", 0, 0, 0.25]], "relaxed_in": "r²SCAN", "starting_structure": "a calculated one from the Alexandria database", "slab": {"atoms": 32, "thickness_A": 14.5, "surface_cell": {"a": 7.9, "b": 7.9, "gamma": 90.0}}}, "ground_state": {"method": "r²SCAN", "program": "dft", "energy_above_hull_meV_per_atom": 0, "magnetic_order": "none"}, "notes_on_the_results": {"notes": ["Another cut of this face gives 0.73 J/m²."]}, "run_times": {"this_property": ["The learned potential PET-OMat, first guess at the structure, which DFT may not use (16 atoms): 10 s on 4 vCPUs (AMD EPYC).", "The learned potential PET-OMat, screening and relaxations of candidate slabs, 3 runs (at most 112 atoms): from 71 s (1 face) to 3.7 min (13 faces) on 16 vCPUs (AMD EPYC), summing to 6.1 min.", "r²SCAN relaxation in a fixed cell, 7 runs (cell with vacuum): from 36 s (32 atoms, 16 k-points, 5 steps) to 1.7 min (64 atoms, 12 k-points, 4 steps) on 16 vCPUs, summing to 6.9 min.", "r²SCAN single point, 11 runs: from 32 s (32 atoms, 49 k-points, cell with vacuum) to 2.5 min (32 atoms, 240 k-points) on 16 vCPUs, summing to 13 min.", "Together these used 6.9 vCPU-hours.", "These runs were for 7 cuts of its faces together."]}}